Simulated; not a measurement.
{"material": "amorphous SiO₂/largely crystalline HfO₂ with an oxide layer of 75% Tl and 25% Al", "family": "dipole layers between amorphous silica and largely crystalline hafnia", "design": {"dopant": "Al", "codopant": "Tl", "share": 75}, "added_cations_1e14_per_cm2": {"Al": 1.81, "Tl": 5.44}, "method": "Learned potentials made this structure. NEP89 quenched the two films, and PET-MAD relaxed them, and then, with every mass set to 25 u, melted the middle of the stack at 5000 K, held it at 3200 K for 4.5 ps, cooled it to 1400 K in 9 ps and then to 100 K, and relaxed it. r²SCAN at 500 eV (PAW, Γ point, dipole correction) then relaxed it for up to 12 steps, towards 0.12 eV/Å. Atoms tagged 0 stayed where the potentials put them, and those tagged 2 moved as one body. The undoped stacks' and crystalline oxides' values were calculated beforehand in the DFT code, with the same PAW files. A threshold shift is the vacuum step of a blank, which is the same stack with a layer of HfO₂, less this stack's.", "check_against_measurements": "This method missed its check: for six elements, differences between mean shifts were 0.32 V off, where 0.25 was allowed and predicting no change gives 0.44. That supports a large change's direction, and not its size. The other quantities are unchecked. Measured with Al alone, in other stacks: +40 mV for each 10¹⁴/cm² (Suarez-Segovia et al., IEEE Electron Device Letters), and +0.12 V for 0.56 nm of its oxide (Zheng et al., IEEE Transactions on Electron Devices, 2022). No measured shift was compared for Tl.", "limits": "There is no silicon channel, gate metal or fixed charge, and the layer was put at the interface by hand. The potentials have no explicit long-range electrostatics. PET-MAD's energies favour large dipoles more than r²SCAN's do, so it probably exaggerates differences between layers. The slab's free faces can set its gap. The melt's height is fixed by an assumed volume for each oxide, which the added thickness mostly repeats.", "note": "This is one small glass. Its step scatters from glass to glass by 0.6 to 1.2 V, depending on the layer, so only the mean of many is a prediction. A state's shares are as the DFT code divides it among the atoms, and another division would give other shares.", "zero_of_the_shifts": "The blank only adds HfO₂ to HfO₂, which should shift nothing, yet its vacuum step lies 0.26 ± 0.05 V from that of the stack with no layer, for an unknown cause. So the zero of these shifts is unsure by about that much, and those from the blank were mostly more negative than the measured ones.", "threshold_shift_of_all_cells_V": {"mean": -1.077, "standard_error": 0.091, "cells": 123, "mean_from_the_stack_with_no_layer": -0.815}, "r2SCAN": {"vacuum_step_hafnia_less_silica_eV": -0.894, "slab_gap_eV": 3.735, "highest_filled_state_shares": {"Si": 0.02, "O": 0.58, "Hf": 0.02, "Tl": 0.38, "Al": 0.0}, "lowest_empty_state_shares": {"Si": 0.01, "O": 0.37, "Hf": 0.09, "Tl": 0.52, "Al": 0.0}, "threshold_shift_V": -0.8, "largest_force_left_eV_per_angstrom": 0.46, "dopants": {"Al": {"effective_coordination_number": 4.78, "oxygen_bond_angstrom": 1.853, "share_of_its_oxygens_on_Si": 0.1, "share_of_its_oxygens_on_Hf": 0.9}, "Tl": {"effective_coordination_number": 3.61, "oxygen_bond_angstrom": 2.665, "share_of_its_oxygens_on_Si": 0.47, "share_of_its_oxygens_on_Hf": 0.74}}, "Si_O_Si_bridges": 44, "oxygens_on_one_Si": 8, "O_O_bonds": 0}, "structure_from_the_learned_potentials": {"cell_angstrom": [10.5, 10.5, 29.0], "elements": "Si O O O O O Si O O O O O Si Si O Si O O O Si O O O Si O Si Si Si O O Si Si O Si Si Si O O O Si Si O Si O O Si O O O O O Si O Si O O O O Si O Si O Si O O O O O O O O O O O O O O O Hf Hf O O O O O Hf Hf Hf Hf O O O O O O O Hf O Hf Hf O Hf O Hf Hf O O O O O Hf O O O O O O Hf O O O Hf O O Hf Hf O Hf O O Hf O Hf Hf O Hf O O O O O O Hf Hf Tl O O Al Tl Tl O Tl Tl Al Tl O O O", "tags": "11011111001111111000010010000111011000100000100000101010101000101110011111122212122121211121221121222221222111211212211212111112221221221112221111111111111111", "positions_angstrom": [[0.383, 2.262, 11.446], [0.777, 3.712, 10.9], [5.498, 1.942, 7.796], [7.12, 9.922, 11.633], [8.446, 3.774, 14.35], [5.299, 8.108, 11.745], [2.433, 6.813, 9.444], [2.175, 5.748, 10.631], [8.62, 5.064, 6.696], [3.021, 6.167, 8.002], [3.769, 10.336, 11.08], [8.059, 4.432, 11.75], [6.686, 8.46, 11.01], [8.314, 3.167, 12.878], [2.576, 0.39, 14.406], [6.74, 0.422, 12.938], [7.719, 7.22, 11.349], [2.45, 4.68, 5.793], [6.457, 4.384, 8.025], [3.416, 8.642, 6.257], [3.221, 0.674, 7.436], [8.223, 5.724, 9.3], [1.993, 8.897, 7.053], [6.089, 3.212, 6.974], [7.721, 10.47, 14.102], [8.752, 9.887, 7.318], [2.376, 6.126, 6.488], [6.188, 8.374, 7.808], [5.011, 3.895, 5.97], [3.651, 1.936, 9.88], [3.843, 8.771, 11.473], [3.288, 1.372, 11.377], [9.232, 0.253, 6.019], [8.484, 5.81, 10.906], [0.922, 5.187, 11.515], [0.744, 7.982, 7.58], [3.233, 3.182, 7.789], [9.786, 8.64, 7.491], [1.017, 7.533, 9.102], [7.53, 5.58, 7.812], [8.826, 3.444, 6.598], [0.48, 1.343, 7.636], [0.002, 1.269, 6.077], [3.533, 9.895, 5.227], [3.328, 7.944, 10.171], [3.462, 3.5, 6.19], [7.404, 2.807, 6.126], [4.726, 8.61, 7.19], [8.807, 0.345, 8.638], [3.287, 2.171, 5.283], [5.167, 0.156, 13.356], [3.953, 1.818, 8.338], [1.677, 1.348, 11.751], [2.821, 0.724, 5.83], [4.0, 2.396, 12.351], [9.991, 2.781, 5.67], [3.187, 8.775, 12.964], [9.069, 2.975, 8.14], [3.809, 9.908, 14.02], [6.768, 6.92, 7.39], [9.789, 1.638, 8.697], [0.836, 6.633, 6.65], [1.498, 4.537, 14.618], [7.237, 9.408, 7.144], [7.108, 2.029, 12.61], [10.18, 1.558, 10.208], [9.74, 2.359, 12.582], [3.229, 7.18, 5.576], [1.272, 0.677, 5.316], [10.064, 6.043, 11.231], [8.364, 5.338, 16.744], [6.348, 8.548, 9.419], [4.76, 7.859, 17.664], [0.782, 3.28, 17.709], [9.006, 1.769, 20.126], [10.17, 5.372, 23.724], [2.113, 5.378, 23.763], [7.681, 3.63, 21.955], [0.797, 0.98, 15.38], [0.965, 0.122, 23.344], [9.074, 8.859, 20.196], [10.208, 3.621, 21.766], [2.114, 8.871, 23.763], [8.753, 3.431, 18.165], [4.915, 5.384, 23.705], [10.476, 10.5, 19.715], [3.546, 8.876, 22.229], [10.381, 3.628, 19.544], [2.366, 2.037, 18.252], [1.112, 8.858, 19.525], [4.916, 1.883, 23.707], [10.062, 9.947, 15.172], [10.207, 7.124, 21.767], [4.956, 7.128, 21.746], [1.042, 1.773, 19.769], [7.056, 6.96, 18.978], [8.798, 5.379, 22.251], [4.408, 9.193, 15.32], [8.798, 1.88, 22.251], [0.966, 7.124, 23.346], [7.683, 7.131, 21.956], [6.206, 0.132, 23.338], [4.915, 8.881, 23.703], [5.562, 9.65, 16.873], [0.967, 3.623, 23.346], [2.427, 0.124, 21.945], [4.955, 3.627, 21.75], [3.654, 1.866, 20.071], [9.73, 7.343, 18.02], [0.374, 5.276, 15.541], [6.208, 3.63, 23.338], [6.448, 9.67, 18.884], [4.057, 8.874, 20.135], [7.355, 5.381, 23.768], [4.096, 5.509, 20.021], [2.43, 3.627, 21.948], [10.17, 8.88, 23.723], [0.161, 7.03, 19.726], [1.515, 0.606, 17.139], [2.117, 1.873, 23.763], [8.99, 5.328, 19.973], [6.208, 7.131, 23.335], [6.304, 4.541, 18.563], [6.197, 1.892, 19.446], [8.183, 8.543, 18.355], [9.586, 3.783, 16.156], [4.154, 0.34, 17.829], [3.547, 1.876, 22.231], [7.358, 1.883, 23.773], [7.68, 0.133, 21.957], [4.889, 3.647, 19.495], [7.355, 8.883, 23.769], [3.546, 5.379, 22.231], [4.923, 0.228, 19.674], [2.427, 7.126, 21.944], [8.798, 8.882, 22.249], [1.047, 5.288, 19.647], [3.739, 3.415, 17.917], [1.221, 5.098, 13.073], [4.954, 0.13, 21.75], [10.175, 1.873, 23.719], [10.206, 0.12, 21.764], [5.085, 7.205, 19.522], [7.854, 1.632, 18.365], [8.916, 6.902, 15.058], [9.127, 10.479, 18.171], [3.043, 4.696, 14.926], [8.384, 0.1, 15.748], [4.39, 2.629, 14.869], [2.101, 8.387, 17.033], [7.55, 8.953, 16.452], [9.836, 9.244, 12.836], [5.054, 5.693, 16.088], [7.874, 5.305, 18.48], [4.905, 4.29, 11.293], [6.903, 0.846, 16.701], [9.35, 1.701, 16.063], [0.949, 2.968, 14.823]]}, "structure_after_r2SCAN": {"cell_angstrom": [10.5, 10.5, 29.0], "elements": "Si O O O O O Si O O O O O Si Si O Si O O O Si O O O Si O Si Si Si O O Si Si O Si Si Si O O O Si Si O Si O O Si O O O O O Si O Si O O O O Si O Si O Si O O O O O O O O O O O O O O O Hf Hf O O O O O Hf Hf Hf Hf O O O O O O O Hf O Hf Hf O Hf O Hf Hf O O O O O Hf O O O O O O Hf O O O Hf O O Hf Hf O Hf O O Hf O Hf Hf O Hf O O O O O O Hf Hf Tl O O Al Tl Tl O Tl Tl Al Tl O O O", "tags": "11011111001111111000010010000111011000100000100000101010101000101110011111122212122121211121221121222221222111211212211212111112221221221112221111111111111111", "positions_angstrom": [[0.616, 2.178, 11.327], [1.055, 3.58, 10.674], [5.498, 1.942, 7.796], [7.39, 9.769, 11.526], [8.597, 3.595, 14.211], [5.464, 8.031, 11.751], [2.498, 6.847, 9.444], [2.28, 5.76, 10.607], [8.62, 5.064, 6.696], [3.021, 6.167, 8.002], [4.052, 10.306, 11.054], [8.159, 4.314, 11.649], [6.843, 8.338, 10.973], [8.506, 3.051, 12.697], [3.232, 0.316, 14.793], [7.147, 0.248, 12.841], [7.86, 7.096, 11.32], [2.45, 4.68, 5.793], [6.457, 4.384, 8.025], [3.416, 8.642, 6.257], [3.221, 0.674, 7.436], [8.307, 5.685, 9.253], [1.993, 8.897, 7.053], [6.089, 3.212, 6.974], [8.257, 10.295, 13.902], [8.752, 9.887, 7.318], [2.376, 6.126, 6.488], [6.188, 8.374, 7.808], [5.011, 3.895, 5.97], [3.687, 1.908, 9.877], [4.038, 8.759, 11.483], [3.496, 1.316, 11.373], [9.232, 0.253, 6.019], [8.596, 5.697, 10.847], [1.08, 5.019, 11.394], [0.744, 7.982, 7.58], [3.233, 3.182, 7.789], [9.786, 8.64, 7.491], [1.075, 7.567, 9.109], [7.53, 5.58, 7.812], [8.826, 3.444, 6.598], [0.48, 1.343, 7.636], [0.002, 1.269, 6.077], [3.533, 9.895, 5.227], [3.404, 7.952, 10.216], [3.462, 3.5, 6.19], [7.404, 2.807, 6.126], [4.726, 8.61, 7.19], [8.807, 0.345, 8.638], [3.287, 2.171, 5.283], [5.601, 0.039, 13.357], [3.953, 1.818, 8.338], [1.862, 1.23, 11.713], [2.821, 0.724, 5.83], [4.191, 2.247, 12.424], [9.991, 2.781, 5.67], [3.433, 8.858, 13.008], [9.069, 2.975, 8.14], [4.3, 9.801, 14.093], [6.768, 6.92, 7.39], [9.789, 1.638, 8.697], [0.836, 6.633, 6.65], [1.952, 4.124, 14.382], [7.237, 9.408, 7.144], [7.412, 1.842, 12.472], [10.299, 1.455, 10.172], [9.995, 2.415, 12.454], [3.229, 7.18, 5.576], [1.272, 0.677, 5.316], [10.19, 5.838, 11.185], [8.918, 5.125, 16.486], [6.392, 8.475, 9.415], [5.744, 7.268, 17.349], [1.791, 2.316, 17.306], [10.065, 1.37, 19.747], [11.253, 4.883, 23.432], [3.196, 4.889, 23.472], [8.764, 3.141, 21.664], [1.421, 0.842, 15.76], [2.048, -0.366, 23.052], [10.079, 8.395, 19.868], [11.29, 3.133, 21.475], [3.197, 8.382, 23.472], [9.778, 3.218, 17.881], [5.998, 4.895, 23.413], [11.533, 9.989, 19.31], [4.628, 8.388, 21.937], [11.471, 3.082, 19.204], [3.463, 1.277, 18.13], [2.096, 8.276, 19.32], [5.999, 1.394, 23.415], [10.743, 9.912, 15.021], [11.29, 6.635, 21.476], [6.039, 6.64, 21.455], [2.121, 1.312, 19.639], [8.045, 6.498, 18.811], [9.881, 4.891, 21.96], [5.047, 8.861, 15.166], [9.88, 1.391, 21.959], [2.048, 6.636, 23.054], [8.766, 6.643, 21.664], [7.289, -0.357, 23.047], [5.998, 8.392, 23.411], [6.402, 9.096, 16.621], [2.05, 3.134, 23.054], [3.51, -0.365, 21.654], [6.038, 3.138, 21.459], [4.722, 1.34, 19.837], [10.649, 6.86, 17.699], [0.963, 4.875, 15.448], [7.29, 3.142, 23.046], [7.344, 9.036, 18.603], [5.064, 8.38, 19.858], [8.438, 4.893, 23.476], [5.084, 5.008, 19.754], [3.512, 3.138, 21.657], [11.253, 8.391, 23.431], [1.115, 6.492, 19.408], [2.164, -0.21, 17.407], [3.2, 1.384, 23.471], [10.024, 4.91, 19.75], [7.29, 6.642, 23.044], [7.274, 4.072, 18.31], [7.216, 1.418, 19.158], [9.128, 8.096, 18.083], [9.949, 3.565, 15.744], [5.02, -0.236, 17.678], [4.629, 1.387, 21.94], [8.44, 1.394, 23.482], [8.762, -0.356, 21.665], [5.86, 3.152, 19.222], [8.438, 8.394, 23.477], [4.628, 4.89, 21.939], [6.018, -0.273, 19.444], [3.51, 6.638, 21.652], [9.88, 8.393, 21.958], [2.044, 4.756, 19.162], [4.657, 2.811, 17.702], [1.45, 4.805, 12.933], [6.037, -0.359, 21.458], [11.258, 1.385, 23.428], [11.288, -0.369, 21.472], [6.066, 6.713, 19.265], [8.881, 1.296, 18.044], [10.035, 6.857, 14.879], [9.973, 10.04, 17.897], [3.514, 4.317, 14.483], [9.011, -0.229, 15.511], [5.077, 2.459, 14.902], [2.979, 7.801, 16.786], [8.4, 8.512, 16.143], [10.559, 9.393, 12.59], [6.535, 5.29, 15.804], [8.839, 4.895, 18.314], [4.666, 4.579, 12.196], [7.621, 0.348, 16.583], [9.806, 1.481, 16.048], [1.303, 2.608, 14.577]]}, "run_times": ["melt and quench of 2 cells with the learned potential PET-MAD, 64 runs (158 atoms): 2,006 to 5,754 s each on 4 vCPUs (AMD EPYC, Intel Xeon).", "r²SCAN relaxation, 123 runs (158 atoms): 98 to 1,261 s each on 16 vCPUs (AMD EPYC, Intel Xeon).", "HSE06 single point, 4 runs (158 atoms): 378 to 661 s each on 16 vCPUs (AMD EPYC, Intel Xeon)."]}